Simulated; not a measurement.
{"material": "amorphous Hf₅₀Si₂₃Lu₁₄Al₁₃ oxide", "family": "amorphous high-κ oxides", "design": {"base": "Hf", "second": "Lu", "second_percent": 14, "third": "Si", "third_percent": 23, "fourth": "Al", "fourth_percent": 13, "nitrogen": 0}, "nominal_atomic_percent": {"Al": 4.54, "Hf": 17.45, "Lu": 4.89, "O": 65.1, "Si": 8.03}, "method": "One cell of this glass, which learned potentials quenched from the melt and DFT then relaxed. One cell's values scatter about the glass's. Springs kept the hot anions from pairing. So fast a quench leaves more disorder than a real glass has, and the composition may really crystallise or unmix. VASP then calculated the cells in r²SCAN+rVV10 at one k-point, without spin. A cell counts as relaxed if no force is over 0.15 eV/Å. A learned potential proposes how the ions follow a strain or a field, and directions in which it slides are pinned. That can leave one cell's modulus a fifth too high. The moduli are Voigt's averages, an upper bound. Neighbours are counted within 1.32 times the cation's usual distance to its three nearest anions, and their means are over the cations. The mean bond length averages each kind of bond's median. The formation energy is from the elements' crystals and molecules, whose runs had their own cutoff and k-meshes, with no correction. The electrons' responses are plain r²SCAN's. The spectrum is of independent electrons on a finer mesh, with the empty bands raised by HSE06's shift. Tauc's line is fitted where α is 30,000 to 200,000 per cm, and no gap is given where it ends well below the cells' lowest transitions. The index is at 633 nm, from ε∞ in a finite field, with that spectrum's dispersion.", "check_against_measurements": {"summary": "Against measurements on dense films and bulk glasses of oxides and oxynitrides, this method's mean error, and its root-mean-square error in a change, were: density 1% low and 5% (45 cases); Young's modulus 18% low and 21% (29 cases); index 1% high and 3% (34 cases); dielectric constant κ 3% low and 37% (76 cases); Tauc gap 13% low and 23% (31 cases, and 1 with no value). Over amorphous materials of all sorts, they were 1% high and 2% for 50 bond lengths, and 1% high and 13% for 53 coordination numbers. No formation energy or thermal conductivity was compared.", "properties": {"density": {"bar": "met", "least_change_taken_as_resolved": "12%"}, "Young's modulus": {"bar": "missed, with an error in a change of 21% (23% among films), against a bar of 11% and 64% for predicting no change", "least_change_taken_as_resolved": "26%"}, "refractive index": {"bar": "missed, with an error in a change of 4.1% among films, against a bar of 3.5% and 19% for predicting no change", "least_change_taken_as_resolved": "7%"}, "dielectric constant κ": {"bar": "missed, with an error in a change of 37% (45% among films), against a bar of 15% and 90% for predicting no change", "least_change_taken_as_resolved": "57%"}, "Tauc gap": {"bar": "missed, with an error in a change of 23%, against a bar of 9% and 39% for predicting no change", "least_change_taken_as_resolved": "26%"}, "mean bond length": {"bar": "missed, with an error in a change of 2.7% among films, against a bar of 2% and 22% for predicting no change", "least_change_taken_as_resolved": "4%"}, "mean coordination number": {"bar": "missed, with an error in a change of 13% (15% among films), against a bar of 10% and 69% for predicting no change", "least_change_taken_as_resolved": "17%"}}}, "atoms_in_the_cell": {"Al": 4, "Hf": 18, "Lu": 4, "O": 64, "Si": 8}, "density_g_per_cm3": 7.1, "youngs_modulus_gpa": 130.438, "mean_coordination": 5.441, "mean_bond_length_angstrom": 1.999, "formation_energy_ev_per_atom": -3.491, "bulk_modulus_gpa": 110.394, "shear_modulus_gpa": 50.05, "failures": [], "structure_from_the_learned_potential": {"cubic_cell_side_angstrom": 10.755, "positions_angstrom": {"Al": [[5.149, 2.157, 0.555], [4.241, 5.431, 1.897], [0.324, 0.099, 10.355], [9.65, 10.189, 6.474]], "Hf": [[5.415, 0.843, 4.578], [0.74, 5.492, 2.186], [7.227, 6.534, 6.49], [7.749, 7.782, 9.648], [9.223, 4.164, 10.304], [2.048, 3.233, 0.623], [8.122, 9.182, 4.063], [7.717, 1.741, 2.269], [5.039, 8.529, 2.055], [10.74, 7.36, 8.284], [5.676, 2.15, 7.832], [5.999, 3.998, 4.437], [0.188, 10.508, 3.098], [5.792, 5.201, 10.099], [3.118, 9.324, 4.963], [7.69, 6.395, 2.07], [5.355, 10.214, 10.039], [10.298, 4.43, 7.073]], "Lu": [[10.735, 7.606, 4.948], [3.048, 5.519, 5.104], [4.15, 6.972, 7.915], [2.047, 1.446, 6.269]], "O": [[10.287, 5.413, 8.856], [2.008, 7.829, 8.371], [2.158, 10.699, 2.644], [2.58, 3.625, 9.574], [4.882, 1.41, 9.643], [7.947, 5.773, 10.591], [6.345, 0.877, 0.888], [4.004, 9.321, 8.795], [10.588, 8.792, 6.886], [0.091, 9.761, 0.97], [6.344, 6.621, 8.551], [9.851, 8.34, 9.891], [0.2, 4.112, 0.442], [3.59, 2.493, 7.438], [4.948, 3.882, 0.689], [5.854, 2.495, 5.803], [5.628, 5.391, 5.965], [8.404, 7.98, 0.922], [6.822, 8.01, 2.958], [6.836, 9.488, 8.693], [8.05, 3.106, 3.867], [9.498, 5.355, 2.933], [8.547, 4.864, 5.937], [2.2, 3.421, 5.036], [3.877, 10.065, 0.794], [1.318, 6.143, 3.93], [3.071, 5.133, 7.313], [7.346, 5.409, 3.849], [0.327, 6.171, 6.547], [7.48, 1.304, 8.245], [8.626, 7.24, 7.899], [8.111, 3.182, 0.861], [9.967, 0.947, 7.237], [9.46, 0.871, 2.354], [1.013, 3.344, 2.623], [9.665, 0.942, 9.844], [4.152, 6.103, 9.833], [5.894, 6.044, 1.394], [3.585, 1.876, 1.382], [3.478, 0.698, 4.95], [2.436, 10.077, 6.814], [7.924, 9.884, 6.263], [9.826, 10.105, 4.756], [4.738, 9.646, 3.715], [5.543, 0.093, 6.698], [5.992, 8.211, 6.511], [6.031, 8.574, 0.204], [4.406, 4.771, 3.55], [5.721, 2.288, 3.201], [3.382, 7.545, 5.798], [1.548, 1.122, 0.413], [1.393, 10.274, 9.146], [6.117, 3.797, 8.737], [1.352, 9.038, 4.255], [9.246, 3.158, 8.51], [0.692, 1.405, 4.481], [0.19, 7.02, 1.097], [8.487, 7.509, 5.138], [3.799, 7.149, 2.373], [1.151, 3.249, 7.437], [2.579, 4.993, 1.417], [7.134, 0.132, 3.701], [10.375, 3.835, 4.845], [9.751, 8.62, 2.821]], "Si": [[2.654, 3.727, 7.976], [0.904, 2.987, 4.176], [2.422, 9.413, 8.309], [8.85, 4.481, 4.261], [2.805, 0.446, 1.311], [6.545, 9.632, 7.06], [9.054, 1.51, 8.466], [10.019, 8.337, 0.947]]}}, "structure_relaxed_by_dft": {"cubic_cell_side_angstrom": 10.721, "positions_angstrom": {"Al": [[5.152, 2.168, 0.58], [4.221, 5.408, 1.88], [0.326, 0.081, 10.329], [9.623, 10.155, 6.439]], "Hf": [[5.383, 0.847, 4.552], [0.759, 5.475, 2.17], [7.189, 6.518, 6.488], [7.729, 7.789, 9.623], [9.177, 4.162, 10.269], [2.012, 3.192, 0.631], [8.084, 9.158, 4.047], [7.701, 1.715, 2.269], [5.023, 8.449, 2.024], [10.701, 7.327, 8.265], [5.652, 2.161, 7.801], [5.983, 3.974, 4.406], [0.217, 10.46, 3.092], [5.775, 5.212, 10.071], [3.104, 9.293, 4.894], [7.678, 6.388, 2.048], [5.37, 10.215, 10.02], [10.244, 4.399, 7.055]], "Lu": [[10.668, 7.546, 4.93], [3.078, 5.506, 5.084], [4.138, 6.999, 7.901], [2.01, 1.414, 6.285]], "O": [[10.216, 5.394, 8.844], [1.99, 7.832, 8.387], [2.204, 10.647, 2.677], [2.588, 3.601, 9.562], [4.877, 1.438, 9.625], [7.911, 5.775, 10.579], [6.333, 0.851, 0.879], [4.004, 9.323, 8.758], [10.548, 8.76, 6.871], [0.14, 9.708, 0.983], [6.327, 6.617, 8.532], [9.83, 8.361, 9.85], [0.183, 4.086, 0.439], [3.581, 2.488, 7.417], [4.975, 3.895, 0.712], [5.843, 2.492, 5.777], [5.588, 5.385, 5.921], [8.374, 7.989, 0.905], [6.809, 7.989, 2.939], [6.823, 9.467, 8.656], [8.038, 3.067, 3.856], [9.495, 5.354, 2.947], [8.502, 4.85, 5.903], [2.198, 3.406, 5.026], [3.874, 10.017, 0.783], [1.319, 6.107, 3.921], [3.066, 5.131, 7.31], [7.319, 5.365, 3.784], [0.326, 6.132, 6.551], [7.447, 1.286, 8.217], [8.604, 7.216, 7.87], [8.055, 3.18, 0.866], [9.947, 0.947, 7.208], [9.432, 0.827, 2.329], [0.986, 3.329, 2.613], [9.629, 0.927, 9.824], [4.125, 6.115, 9.837], [5.846, 6.11, 1.39], [3.584, 1.869, 1.381], [3.459, 0.688, 4.939], [2.43, 10.011, 6.763], [7.898, 9.863, 6.226], [9.798, 10.054, 4.726], [4.746, 9.608, 3.673], [5.513, 0.107, 6.672], [5.966, 8.193, 6.486], [6.035, 8.555, 0.191], [4.39, 4.726, 3.515], [5.698, 2.279, 3.158], [3.36, 7.541, 5.785], [1.531, 1.094, 0.458], [1.411, 10.334, 9.08], [6.126, 3.812, 8.693], [1.324, 8.982, 4.227], [9.201, 3.141, 8.484], [0.691, 1.381, 4.459], [0.167, 6.967, 1.05], [8.423, 7.474, 5.118], [3.737, 7.113, 2.409], [1.138, 3.245, 7.434], [2.575, 4.948, 1.403], [7.111, 0.144, 3.694], [10.337, 3.799, 4.85], [9.716, 8.56, 2.801]], "Si": [[2.644, 3.723, 7.964], [0.906, 2.968, 4.167], [2.422, 9.409, 8.279], [8.826, 4.457, 4.24], [2.816, 0.431, 1.325], [6.52, 9.618, 7.032], [9.021, 1.494, 8.442], [9.992, 8.311, 0.958]]}}, "run_times": ["melt and quench on the learned potential PET-MAD-S 1.6 (with VASP's single points, to correct its pressure), 6 runs (98 to 103 atoms): 5,618 to 10,537 s each on 4 vCPUs (AMD EPYC).", "r²SCAN+rVV10 relaxation in VASP, 6 runs (98 to 103 atoms): 883 to 6,948 s each on 16 vCPUs (AMD EPYC, Intel Xeon).", "r²SCAN response to a field in VASP, 4 runs (98 to 103 atoms): 1,069 to 4,634 s each on 16 vCPUs (AMD EPYC, Intel Xeon).", "r²SCAN+rVV10 force constants in VASP, 4 runs (98 to 103 atoms): 605 to 998 s each on 16 vCPUs (AMD EPYC, Intel Xeon).", "r²SCAN+rVV10 elastic constants in VASP, 6 runs (98 to 103 atoms): 1,224 to 2,255 s each on 16 vCPUs (AMD EPYC, Intel Xeon).", "HSE06 levels in VASP, 4 runs (98 to 103 atoms): 225 to 374 s each on 16 vCPUs (AMD EPYC, Intel Xeon).", "r²SCAN optical spectrum in VASP, 4 runs (98 to 103 atoms): 676 to 1,318 s each on 16 vCPUs (AMD EPYC, Intel Xeon)."]}